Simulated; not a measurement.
{"material": "amorphous Si₇₃Ca₂₇ oxynitride with 59% N", "family": "silicate glasses and oxynitrides", "design": {"base": "Si", "second": "Ca", "second_percent": 27, "third": null, "third_percent": 0, "fourth": null, "fourth_percent": 0, "nitrogen": 59}, "nominal_atomic_percent": {"Ca": 11.56, "N": 33.74, "O": 23.45, "Si": 31.25}, "method": "One cell of this glass, which learned potentials quenched from the melt and DFT then relaxed. One cell's values scatter about the glass's. Springs kept the hot anions from pairing. So fast a quench leaves more disorder than a real glass has, and the composition may really crystallise or unmix. VASP then calculated the cells in r²SCAN+rVV10 at one k-point, without spin. A cell counts as relaxed if no force is over 0.15 eV/Å. A learned potential proposes how the ions follow a strain or a field, and directions in which it slides are pinned. That can leave one cell's modulus a fifth too high. The moduli are Voigt's averages, an upper bound. Neighbours are counted within 1.32 times the cation's usual distance to its three nearest anions, and their means are over the cations. The mean bond length averages each kind of bond's median. The formation energy is from the elements' crystals and molecules, whose runs had their own cutoff and k-meshes, with no correction. The electrons' responses are plain r²SCAN's. The spectrum is of independent electrons on a finer mesh, with the empty bands raised by HSE06's shift. Tauc's line is fitted where α is 30,000 to 200,000 per cm, and no gap is given where it ends well below the cells' lowest transitions. The index is at 633 nm, from ε∞ in a finite field, with that spectrum's dispersion.", "check_against_measurements": {"summary": "Against measurements on dense films and bulk glasses of oxides and oxynitrides, this method's mean error, and its root-mean-square error in a change, were: density 1% low and 5% (45 cases); Young's modulus 18% low and 21% (29 cases); index 1% high and 3% (34 cases); dielectric constant κ 3% low and 37% (76 cases); Tauc gap 13% low and 23% (31 cases, and 1 with no value). Over amorphous materials of all sorts, they were 1% high and 2% for 50 bond lengths, and 1% high and 13% for 53 coordination numbers. No formation energy or thermal conductivity was compared.", "properties": {"density": {"bar": "met", "least_change_taken_as_resolved": "12%"}, "Young's modulus": {"bar": "missed, with an error in a change of 21% (23% among films), against a bar of 11% and 64% for predicting no change", "least_change_taken_as_resolved": "26%"}, "refractive index": {"bar": "missed, with an error in a change of 4.1% among films, against a bar of 3.5% and 19% for predicting no change", "least_change_taken_as_resolved": "7%"}, "dielectric constant κ": {"bar": "missed, with an error in a change of 37% (45% among films), against a bar of 15% and 90% for predicting no change", "least_change_taken_as_resolved": "45%"}, "Tauc gap": {"bar": "missed, with an error in a change of 23%, against a bar of 9% and 39% for predicting no change", "least_change_taken_as_resolved": "26%"}, "mean bond length": {"bar": "missed, with an error in a change of 2.7% among films, against a bar of 2% and 22% for predicting no change", "least_change_taken_as_resolved": "4%"}, "mean coordination number": {"bar": "missed, with an error in a change of 13% (15% among films), against a bar of 10% and 69% for predicting no change", "least_change_taken_as_resolved": "17%"}}}, "atoms_in_the_cell": {"Ca": 11, "N": 32, "O": 23, "Si": 30}, "density_g_per_cm3": 2.956, "youngs_modulus_gpa": 166.144, "mean_coordination": 4.561, "mean_bond_length_angstrom": 1.976, "formation_energy_ev_per_atom": -2.017, "static_dielectric_constant": 9.054, "refractive_index": 1.866, "tauc_gap_ev": 5.141, "bulk_modulus_gpa": 121.813, "shear_modulus_gpa": 65.273, "electronic_dielectric_constant": 3.397, "hse06_gap_between_levels_at_gamma_ev": 4.427, "failures": [], "structure_from_the_learned_potential": {"cubic_cell_side_angstrom": 10.57, "positions_angstrom": {"Ca": [[2.602, 8.79, 1.735], [6.167, 6.42, 8.756], [5.416, 0.996, 0.42], [10.122, 9.072, 4.327], [7.667, 9.51, 9.273], [7.73, 7.015, 5.686], [6.051, 4.149, 1.75], [0.704, 5.826, 3.529], [0.747, 10.113, 7.441], [9.869, 4.441, 0.178], [8.157, 3.654, 4.556]], "N": [[7.573, 8.173, 2.373], [5.982, 10.136, 3.274], [0.225, 7.612, 7.224], [4.739, 10.175, 9.274], [8.699, 3.143, 8.288], [0.616, 4.217, 6.949], [3.296, 5.684, 0.951], [10.089, 9.535, 1.174], [2.908, 7.4, 5.956], [8.758, 0.016, 3.296], [5.655, 7.715, 4.76], [4.465, 1.714, 4.065], [1.856, 1.802, 2.906], [10.269, 1.694, 6.462], [2.229, 1.243, 8.125], [7.738, 0.23, 0.728], [10.311, 1.115, 9.367], [7.055, 1.179, 5.281], [4.545, 1.233, 6.76], [1.364, 7.575, 0.219], [9.647, 6.555, 1.363], [1.592, 0.986, 0.344], [10.514, 3.413, 4.148], [5.299, 5.834, 6.698], [3.48, 3.712, 7.564], [7.45, 3.028, 0.221], [2.221, 6.013, 8.562], [4.03, 7.58, 10.083], [2.263, 2.485, 5.532], [9.862, 2.011, 1.503], [3.677, 2.847, 0.999], [3.788, 0.18, 1.79]], "O": [[1.367, 9.667, 5.455], [6.048, 5.983, 0.467], [1.369, 3.499, 9.43], [6.109, 4.087, 8.464], [7.219, 2.101, 2.712], [2.468, 8.694, 8.259], [1.122, 4.07, 1.736], [7.633, 5.286, 2.901], [3.157, 4.129, 3.329], [8.539, 0.344, 7.698], [9.59, 5.601, 8.717], [8.614, 4.97, 6.266], [4.891, 8.106, 7.568], [5.71, 3.406, 5.839], [8.388, 9.249, 5.695], [7.985, 7.497, 7.921], [6.392, 10.046, 7.234], [9.333, 6.895, 4.007], [4.856, 7.775, 2.14], [6.374, 1.576, 8.804], [3.559, 9.532, 4.142], [1.609, 7.896, 3.571], [9.544, 8.141, 9.657]], "Si": [[1.96, 4.388, 8.089], [5.377, 0.483, 8.02], [4.72, 6.761, 0.855], [2.769, 1.46, 1.467], [9.524, 4.485, 7.47], [9.495, 1.665, 7.921], [7.173, 2.997, 9.111], [7.673, 10.478, 6.339], [2.539, 6.621, 10.174], [7.284, 0.627, 3.647], [5.058, 4.289, 7.108], [2.848, 4.168, 1.644], [0.432, 2.728, 2.68], [6.024, 8.373, 3.262], [10.481, 0.608, 0.503], [1.878, 7.337, 7.42], [2.949, 2.582, 4.006], [8.487, 6.672, 2.599], [4.381, 0.123, 3.345], [5.456, 1.837, 5.471], [2.375, 8.618, 4.82], [8.119, 1.832, 1.259], [8.454, 9.701, 1.906], [4.025, 8.743, 8.809], [0.583, 2.899, 5.71], [4.684, 7.255, 6.079], [1.39, 1.796, 9.404], [10.354, 7.873, 0.532], [3.077, 2.093, 7.015], [9.559, 7.234, 8.272]]}}, "structure_relaxed_by_dft": {"cubic_cell_side_angstrom": 10.566, "positions_angstrom": {"Ca": [[2.581, 8.793, 1.753], [6.165, 6.419, 8.76], [5.419, 1.006, 0.427], [10.118, 9.069, 4.342], [7.657, 9.502, 9.262], [7.731, 7.012, 5.682], [6.048, 4.161, 1.764], [0.703, 5.826, 3.521], [0.738, 10.105, 7.45], [9.873, 4.441, 0.174], [8.15, 3.659, 4.562]], "N": [[7.574, 8.167, 2.369], [5.983, 10.13, 3.272], [0.223, 7.612, 7.209], [4.738, 10.17, 9.278], [8.688, 3.146, 8.288], [0.609, 4.203, 6.955], [3.295, 5.683, 0.957], [10.098, 9.527, 1.183], [2.909, 7.398, 5.951], [8.755, 0.017, 3.293], [5.664, 7.703, 4.754], [4.465, 1.71, 4.061], [1.859, 1.806, 2.904], [10.234, 1.692, 6.438], [2.226, 1.239, 8.119], [7.748, 0.232, 0.72], [10.313, 1.117, 9.352], [7.053, 1.174, 5.281], [4.542, 1.227, 6.755], [1.368, 7.573, 0.231], [9.635, 6.548, 1.342], [1.59, 0.979, 0.344], [10.512, 3.424, 4.144], [5.306, 5.835, 6.702], [3.473, 3.707, 7.562], [7.429, 3.028, 0.224], [2.21, 6.007, 8.56], [4.029, 7.576, 10.078], [2.255, 2.478, 5.53], [9.859, 2.022, 1.49], [3.671, 2.841, 0.995], [3.785, 0.173, 1.786]], "O": [[1.374, 9.677, 5.462], [6.051, 5.985, 0.473], [1.369, 3.496, 9.436], [6.103, 4.088, 8.464], [7.219, 2.103, 2.708], [2.463, 8.686, 8.26], [1.12, 4.076, 1.734], [7.642, 5.28, 2.9], [3.162, 4.128, 3.327], [8.537, 0.337, 7.701], [9.588, 5.604, 8.722], [8.61, 4.973, 6.265], [4.889, 8.101, 7.564], [5.707, 3.403, 5.842], [8.382, 9.238, 5.69], [7.981, 7.496, 7.913], [6.392, 10.039, 7.234], [9.341, 6.895, 3.997], [4.856, 7.784, 2.139], [6.376, 1.567, 8.805], [3.558, 9.517, 4.129], [1.597, 7.894, 3.579], [9.551, 8.151, 9.644]], "Si": [[1.955, 4.38, 8.087], [5.37, 0.478, 8.016], [4.715, 6.762, 0.858], [2.766, 1.453, 1.463], [9.52, 4.483, 7.474], [9.486, 1.666, 7.914], [7.164, 2.999, 9.108], [7.674, 10.473, 6.338], [2.534, 6.617, 10.168], [7.284, 0.629, 3.648], [5.047, 4.292, 7.108], [2.848, 4.166, 1.641], [0.431, 2.727, 2.678], [6.03, 8.37, 3.257], [10.472, 0.606, 0.495], [1.874, 7.332, 7.411], [2.95, 2.581, 4.008], [8.491, 6.67, 2.588], [4.382, 0.119, 3.34], [5.454, 1.834, 5.468], [2.378, 8.617, 4.827], [8.119, 1.834, 1.25], [8.457, 9.696, 1.901], [4.024, 8.741, 8.804], [0.575, 2.896, 5.705], [4.686, 7.25, 6.074], [1.394, 1.79, 9.403], [10.349, 7.87, 0.527], [3.074, 2.087, 7.01], [9.557, 7.234, 8.265]]}}, "run_times": ["melt and quench on the learned potential PET-MAD-S 1.6 (with VASP's single points, to correct its pressure), 6 runs (96 to 101 atoms): 4,190 to 4,656 s each on 4 vCPUs (AMD EPYC, Intel Xeon).", "r²SCAN+rVV10 relaxation in VASP, 6 runs (96 to 101 atoms): 222 to 1,062 s each on 16 vCPUs (AMD EPYC).", "r²SCAN response to a field in VASP, 4 runs (96 to 101 atoms): 969 to 1,573 s each on 16 vCPUs (AMD EPYC, Intel Xeon).", "r²SCAN+rVV10 force constants in VASP, 4 runs (96 to 101 atoms): 539 to 729 s each on 16 vCPUs (AMD EPYC, Intel Xeon).", "r²SCAN+rVV10 elastic constants in VASP, 6 runs (96 to 101 atoms): 534 to 956 s each on 16 vCPUs (AMD EPYC, Intel Xeon).", "HSE06 levels in VASP, 4 runs (96 to 101 atoms): 89 to 185 s each on 16 vCPUs (AMD EPYC, Intel Xeon).", "r²SCAN optical spectrum in VASP, 4 runs (96 to 101 atoms): 586 to 674 s each on 16 vCPUs (AMD EPYC, Intel Xeon)."]}